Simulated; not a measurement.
{"material": "amorphous C₇₃H₁₄Si₁₃ at 2.051 g/cm³", "nominal_atomic_percent": {"C": 73.0, "H": 14.0, "Si": 13.0}, "how_its_cells_were_made": "Learned potentials (NEPs) cooled 6 melts of about 114 atoms (starting temperature 4000 K) at 35 to 140 K/ps, at the stated density. Of several coolings of each, the amorphous one of lowest energy was annealed by the learned potential PET-MAD. The amorphous ones were 5 from NEP89. VASP, in r²SCAN+rVV10 without spin, then relaxed each glass's atoms at 0 K. Springs hindered gas molecules from forming while it was hot. The density is an input. So fast a quench leaves far more dangling bonds than a real film has, and the composition may really crystallise or unmix.", "remarks": ["Some of these results are doubtful; see the notes after them."], "cell": "Number 5 of 5. One cell's values scatter about the glass's.", "atoms_in_the_cell": {"C": 84, "H": 16, "Si": 15}, "structure": {"method": "A learned potential's quench, last relaxed in r²SCAN+rVV10 by our DFT code.", "cubic_cell_side_angstrom": 10.54, "positions_angstrom": {"C": [[1.61, 0.5, 1.44], [1.5, 3.36, 9.4], [2.64, 8.08, 6.5], [6.52, 0.77, 4.59], [7.97, 7.56, 8.68], [1.21, 2.64, 0.17], [5.39, 0.3, 10.42], [7.74, 1.46, 4.73], [6.27, 2.52, 1.58], [0.9, 7.24, 0.84], [9.04, 4.67, 0.29], [5.02, 10.0, 2.76], [8.89, 7.43, 7.64], [1.03, 10.48, 4.63], [5.34, 3.52, 1.82], [7.5, 2.82, 1.04], [5.69, 2.77, 7.59], [6.4, 8.65, 10.02], [2.32, 9.45, 10.06], [7.86, 6.47, 9.58], [9.95, 5.62, 8.81], [10.1, 8.92, 1.98], [2.23, 0.58, 4.0], [5.57, 4.81, 1.41], [8.75, 1.34, 3.73], [9.66, 2.41, 3.39], [3.95, 0.28, 2.03], [0.81, 2.63, 8.15], [9.24, 8.52, 6.77], [1.58, 1.77, 5.93], [7.05, 6.69, 3.16], [9.87, 10.3, 2.23], [7.75, 4.1, 0.57], [7.93, 1.99, 6.17], [7.7, 6.26, 4.29], [5.68, 0.94, 5.8], [6.02, 7.44, 0.1], [9.54, 3.6, 4.13], [0.24, 0.77, 1.95], [3.95, 8.3, 6.19], [7.16, 5.24, 5.31], [6.58, 1.59, 6.94], [5.89, 9.67, 0.31], [0.68, 8.59, 1.18], [7.75, 7.8, 2.47], [1.64, 2.76, 6.95], [10.45, 2.14, 2.2], [9.75, 6.32, 7.64], [2.95, 3.32, 8.95], [8.7, 9.8, 7.1], [6.74, 0.56, 8.13], [6.79, 6.31, 10.45], [8.68, 0.2, 2.92], [4.48, 9.26, 3.85], [0.25, 3.02, 1.13], [2.02, 5.75, 7.5], [2.07, 1.6, 0.5], [7.28, 8.77, 8.92], [5.03, 2.05, 8.76], [7.44, 10.16, 2.74], [1.58, 9.64, 0.61], [6.29, 0.11, 3.39], [5.73, 0.9, 9.11], [7.58, 9.92, 8.07], [3.83, 2.38, 9.45], [5.1, 7.8, 7.0], [2.39, 7.22, 7.66], [4.24, 0.69, 0.65], [0.56, 0.82, 5.74], [9.24, 7.81, 2.54], [2.64, 1.56, 4.92], [3.36, 1.55, 0.01], [4.71, 3.5, 6.55], [2.68, 0.4, 2.57], [10.24, 1.84, 8.26], [8.97, 5.65, 9.78], [1.69, 6.61, 10.38], [10.26, 4.37, 0.87], [7.06, 8.92, 2.16], [5.08, 7.69, 1.28], [6.68, 5.05, 0.59], [4.25, 8.91, 4.98], [5.65, 9.05, 1.68], [10.23, 7.99, 5.71]], "H": [[6.04, 7.9, 6.44], [4.94, 2.64, 3.95], [4.45, 3.29, 2.38], [4.04, 7.8, 0.96], [0.24, 10.16, 3.97], [1.67, 7.93, 3.96], [5.19, 8.37, 7.92], [5.23, 0.01, 6.14], [4.95, 6.76, 7.3], [9.5, 6.92, 1.95], [9.73, 1.81, 9.23], [7.3, 5.62, 6.34], [2.39, 3.25, 2.97], [6.37, 3.52, 8.02], [8.28, 2.06, 0.99], [6.09, 1.53, 1.93]], "Si": [[3.81, 5.99, 4.19], [1.33, 8.66, 5.22], [1.14, 5.21, 9.17], [9.47, 7.01, 4.26], [5.3, 6.29, 2.5], [2.99, 4.04, 7.26], [0.48, 6.15, 6.36], [9.57, 0.93, 6.79], [4.35, 2.17, 5.22], [5.29, 4.76, 5.29], [2.45, 7.87, 9.29], [2.16, 4.69, 3.21], [8.18, 3.61, 5.31], [0.15, 5.02, 4.32], [1.05, 5.53, 1.35]]}}, "density": {"method": "It's an input.", "g_per_cm3": 2.05}, "pressure": {"method": "The static pressure at that density, in r²SCAN+rVV10 by our DFT code.", "known_error": "It was within 1.5 GPa of VASP's in 19 films. It depends on the quench, and isn't a prediction of a deposited film's stress.", "gpa": 0.0}, "thermal_conductivity": {"method": "Calculated by the harmonic theory of Allen and Feldman, in r²SCAN+rVV10 without spin, by our plane-wave PAW DFT code. That relaxed the cell's atoms again at its volume, to 0.003 eV/Å, and found its force constants by perturbation theory, at 500 eV and the k-point (¼, ¼, ¼). They were interpolated to 4×4×4 wavevectors. The long-ranged forces of the Born charges are left out in this cell, where the filled and empty levels at that k-point, which may be a defect's, lie within 0.5 eV, and the levels there are smeared by 0.05 eV. A mode's diffusivity sums its couplings to the others by the heat flux, and we gave that sum's delta function a Gaussian's standard deviation of 2.2 meV, which is four spacings of the lower half of the modes. The modes have Bose–Einstein statistics, and the structure is frozen at every temperature. Anharmonicity, the long free paths of sound waves, any electrons' heat and a film's interfaces are left out.", "known_error": "It failed its check, and can read far too low. For 17 films of silicon nitride, silicon and carbon at room temperature, it gave a median 0.7 of the measured value, and 0.4 to 1.0 for eight in ten. It told them apart no better than one constant does. Hydrogenated silicon came out at a third of the measured value, and a bulk diamond-like carbon at under a tenth. Three carbon films read 0.8 to 1.5 at room temperature, and 0.4 to 0.9 at 100 K.", "at_300_k_w_per_m_k": 0.985, "along_x_y_and_z_at_300_k_w_per_m_k": [0.977, 0.937, 1.04], "by_temperature_w_per_m_k": {"100 K": 0.338, "150 K": 0.545, "200 K": 0.724, "250 K": 0.869, "300 K": 0.985, "400 K": 1.15, "500 K": 1.25, "600 K": 1.32}}, "notes_on_the_results": {"remarks": ["1 of the 6 melts ended with crystallites or stacked layers, and is left out."]}, "run_times": ["r²SCAN+rVV10 relaxation, perturbation theory and Allen–Feldman sums in our DFT code (115 atoms): 616 s on 16 vCPUs (AMD EPYC)."]}